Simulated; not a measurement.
{"step": "TiCl4* + Si* → TiCl3* + SiCl*", "face": "C54-TiSi₂(111)", "about": "Part of a network of reactions for the thermal atomic layer deposition of TiSi2 on itself. The slab was cut from the crystal at rev-vdW-DF2's lattice (a = 4.805, b = 8.267, c = 8.541 Å), and is 6.9 Å thick, with its lowest 42% of atoms held and Si outermost. In rev-vdW-DF2 it had the lowest surface energy of 26 endings of 9 low-index faces that aren't polar, each in its smallest cell, at chemical potentials midway between those of the film's equilibria with its two neighbouring solids. In rev-vdW-DF2's tests of this slab with Cl, CO and an adatom, a finer k-mesh than the energies' moved an energy of adsorption by up to 0.01 eV (1.1%), a wider cell (where the site was the same) by 0.006 eV (0.5%), and more held layers by 0.04 eV (3.5%), where the percentages are of those energies' mean size. The film is taken to be this form of the crystal, though it may grow in another, or be amorphous.", "method": "Plane-wave PAW DFT in our DFT code. rev-vdW-DF2 made the structures and vibrations, from starts that learned potentials proposed, and r²SCAN+rVV10, optB88-vdW and RPBE are single points on those structures. optB88-vdW is close kin to rev-vdW-DF2, so their agreement shows little, and RPBE has no dispersion, so it binds large fragments too weakly. A star marks what is adsorbed. Each fragment is alone in its cell on a clean face, where a film that grows is crowded and rough. Energies are electronic, with no zero-point energy unless they say so. The slab is Ti24Si48, with its lowest 30 atoms held, in a cell of 1.36 nm² by 25 Å, with a dipole correction. Its k-mesh is 2×2 shifted for structures and 3×3 for energies, which are extrapolated from a Gaussian smearing of 0.2 eV. Each energy had a search for lower electronic states. rev-vdW-DF2's also tested for a magnet, and the other methods have spin only where it found one. Wavenumbers are with the slab held still, so by the reduced mass the stretch of a bond to one of its atoms is too low, by up to about half where that atom is much the lighter. Reactants and products are each at their lowest found, and apart, from runs that aren't among those timed here. For a metal complex that any cycle doses, a whole silane, H2, O2, O3 and N2O, that is only among the forms in which it lands from the gas. Atoms count as bonded within 1.22 times the sum of their covalent radii plus 0.1 Å, and hollows of different stacking aren't told apart.", "search": "The learned potential PET-MAD began 18 scans and 40 guesses with the bonds half made, and refined the lowest, which it also tried at 24 other places. Another learned potential climbed from 32 copies of the lowest tops. DFT tried 4 of the lowest paths, and a lower one may exist. Moves between sites and conformers are taken to be faster than the step. One calculator jumped between all these structures, which is the likely cause of any warning on its trajectory's energy.", "known_errors": ["Against 15 barriers of small molecules on Ru, Rh, Ir and NiAl, derived from measurements (three are those of functionals that match molecular beams, one of them RPBE), the mean absolute error was 0.41 eV (46% of the mean size) in rev-vdW-DF2, 0.50 (55%) in r²SCAN+rVV10, 0.35 (39%) in optB88-vdW and 0.16 (18%) in RPBE. On average rev-vdW-DF2 put the 7 from the gas 0.56 eV (77%) too low, the 5 splittings on the surface 0.29 eV (31%) too low and the 3 recombinations 0.28 eV (22%) too high. In rev-vdW-DF2, 29 differences between them of over 0.2 eV (0.87 on average) were 58% off, and 86% had the right sign. So rev-vdW-DF2 missed our pass mark (0.2 eV and 25%, with differences under 50% off and 85% right in sign). RPBE met it. Trends between faces are barely tested. No measured case had a halogen, a precursor or a large ligand, or was on Mo or a silicide.", "In all 26 whole reactions that were checked against tabulated enthalpies (of metal halides, carbonyls and RuO₄), all four methods put the way from the gaseous precursor to the film too far uphill, by a mean 1.6 to 1.9 eV a molecule (47% to 57% of the mean size). Their spread doesn't show this error, and how it's shared among the steps is unknown.", "A random 162 steps were searched again on PET-MAD alone, about three times as hard and from another seed. In rev-vdW-DF2 its top was over 0.1 eV lower (about 14% of a typical barrier) in 24, and that much higher in 11. Only 10 of the lower ones were converged saddles that lead to the products, and those were at most 0.5 eV lower.", "As a test of the program alone, VASP made r²SCAN+rVV10 single points on the same structures for 1099 steps of smaller fragments without spin. Its barriers differed from our DFT code's by a mean 0.004 eV (0.6% of their mean size), and by at most 0.03."], "outcome": "The top is a saddle that was converged on DFT's forces, with a negative curvature along its mode. DFT relaxations from its two sides gave the structures before and after it. Those could stop at 0.05 eV/Å, so either may be a shelf and no true minimum.", "top_above_the_reactants_eV": {"rev-vdW-DF2": 0.55, "r²SCAN+rVV10": 0.55, "optB88-vdW": 0.59, "RPBE": 0.55, "range": "0.04 eV, 7% of their mean size (0.04 eV without RPBE)"}, "reaction_energy_eV": {"rev-vdW-DF2": -0.11, "r²SCAN+rVV10": -0.05, "optB88-vdW": -0.08, "RPBE": -0.43, "range": "0.38 eV, 227% of their mean size (0.06 eV without RPBE)", "signs": "agree"}, "rates": {"about": "By transition-state theory, at kT/h over the highest in free energy of the top and the two sides, with no tunnelling, diffusion or count of equivalent paths. Where two fragments meet, a constant is per site, and is to be multiplied by both coverages. The adsorbate's atoms vibrate harmonically on a rigid slab, with imaginary modes and those under 50 cm⁻¹ raised to that, which understates the entropy of what is loosely bound.", "°C": [200, 300, 400], "forward": {"rev-vdW-DF2_zero_point_change_to_the_top_eV": -0.01, "rev-vdW-DF2_prefactor_over_the_top_at_300_°C_per_s": "2.7e+12", "log10_rate_constant_per_s": {"rev-vdW-DF2": [6.7, 7.7, 8.4], "r²SCAN+rVV10": [6.7, 7.7, 8.4], "optB88-vdW": [6.3, 7.4, 8.1], "RPBE": [6.7, 7.7, 8.4], "range": [0.4, 0.3, 0.3], "range_without_RPBE": [0.4, 0.3, 0.3]}}, "backward": {"rev-vdW-DF2_zero_point_change_to_the_top_eV": -0.02, "rev-vdW-DF2_prefactor_over_the_top_at_300_°C_per_s": "5.7e+11", "log10_rate_constant_per_s": {"rev-vdW-DF2": [4.9, 6.1, 7.0], "r²SCAN+rVV10": [5.5, 6.6, 7.4], "optB88-vdW": [4.7, 6.0, 6.9], "RPBE": [1.5, 3.3, 4.5], "range": [4.0, 3.3, 2.9], "range_without_RPBE": [0.8, 0.6, 0.5]}}}, "in_rev-vdW-DF2": {"apart": {"TiCl4*": "Ti to 2 Si and 1 Ti; Cl to 1 Ti (×2)", "Si*": "Si to 3 Si and 2 Ti", "TiCl3*": "Ti to 2 Si and 1 Ti", "SiCl*": "Si to 3 Si and 2 Ti"}, "along_the_path": {"before": {"eV_against_the_top_on_the_structures_mesh": -0.15, "parting_Ti1–Cl2_Å": 2.23, "forming_Cl2–Si6_Å": 4.71, "bonded": "Ti to 2 Si; Cl to 1 Ti (×2); Si to 3 Si and 2 Ti"}, "top": {"eV_against_the_top_on_the_structures_mesh": 0.0, "parting_Ti1–Cl2_Å": 2.46, "forming_Cl2–Si6_Å": 2.43, "bonded": "Ti to 2 Si and 1 Ti; Cl to 1 Ti (×2); Si to 3 Si and 2 Ti"}, "after": {"eV_against_the_top_on_the_structures_mesh": -0.41, "parting_Ti1–Cl2_Å": 5.78, "forming_Cl2–Si6_Å": 2.09, "bonded": "Ti to 2 Si; Cl to 1 Ti; Si to 3 Si and 1 Ti"}}, "at_the_top": {"bonds_to_the_slab_Å": {"Ti1–Si(s)": [2.58, 2.67], "Ti1–Ti(s)": [3.41], "Cl3–Ti(s)": [2.6], "Cl4–Ti(s)": [2.69], "Si6–Si(s)": [2.32, 2.33, 2.59], "Si6–Ti(s)": [2.71, 2.8]}, "own_bonds_Å": {"Ti1–Cl2": 2.46, "Ti1–Cl3": 2.41, "Ti1–Cl4": 2.44, "Ti1–Cl5": 2.22, "Cl2–Si6": 2.43}, "bader_charge_e": -0.75, "bader_charges_e": {"Ti1": 1.65, "Cl2": -0.6, "Cl3": -0.62, "Cl4": -0.63, "Cl5": -0.53, "Si6": -0.02}, "work_function_eV": {"clean": 4.68, "with_it": 5.19}, "d_band_centre_of_the_bonded_atoms_when_clean_eV": 1.11, "largest_move_of_a_slab_atom_Å": 0.29, "wavenumbers_cm-1": "45i 42 53 61 74 103 124 144 150 164 183 191 206 232 280 288 328 410", "structure_Å": "Ti1 0.00 0.00 1.74; Cl2 -1.81 -1.34 2.75; Cl3 1.08 -2.15 1.71; Cl4 -1.71 1.74 1.77; Cl5 1.28 1.04 3.23; Si6 -3.08 -1.96 0.79; Ti(s) 0.78 -2.04 -0.87; Si(s) -0.32 0.27 -0.80; Si(s) 2.02 0.25 0.01; Ti(s) -2.33 1.80 -0.84; Ti(s) -2.23 -1.31 -1.70; Ti(s) -5.27 -2.04 -0.96; Si(s) -3.50 -3.74 -0.65; Si(s) -3.98 0.08 0.10; Si(s) -1.19 -3.52 -0.03"}}, "notes_on_the_results": {"doubts": ["Si* moves an atom of the slab by 0.77 Å, so it doesn't simply lie on the face as that was cut."]}, "run_times": ["a search for a fragment's poses with the learned potential PET-MAD (77 atoms): 620 s on 16 vCPUs (AMD EPYC).", "a search for a step's saddles with the learned potential PET-MAD (78 atoms): 1,184 s on 16 vCPUs (AMD EPYC).", "rev-vdW-DF2 search for a saddle and its ends in our DFT code, with the learned potential PET-MAD choosing the steps, 2 runs (78 atoms): 863 to 1,348 s each on 16 vCPUs (AMD EPYC).", "rev-vdW-DF2 relaxation of a slab in our DFT code (72 atoms): 25 s on 16 vCPUs (AMD EPYC).", "rev-vdW-DF2 single point on a slab in our DFT code, with a search for lower electronic states, 3 runs (72 to 78 atoms): 14 to 320 s each on 16 vCPUs (AMD EPYC).", "r²SCAN+rVV10 single point on a slab in our DFT code, with a search for lower electronic states, 2 runs (72 to 78 atoms): 85 to 193 s each on 16 vCPUs (AMD EPYC).", "optB88-vdW single point on a slab in our DFT code, with a search for lower electronic states, 2 runs (72 to 78 atoms): 27 to 55 s each on 16 vCPUs (AMD EPYC).", "RPBE single point on a slab in our DFT code, with a search for lower electronic states, 2 runs (72 to 78 atoms): 19 to 48 s each on 16 vCPUs (AMD EPYC).", "searches for saddles and their ends with a learned potential, and not DFT (78 atoms): 13 s on one shared H100.", "rev-vdW-DF2 force constants of an adsorbate by finite differences in our DFT code (78 atoms): 584 s on 16 vCPUs (AMD EPYC)."]}